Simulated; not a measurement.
{"formula": "Nb3MoMn8", "space_group": "P1", "property": "magnetic moments under pressure", "method": {"name": "r²SCAN, from cells of slightly less and more volume with the shape and atoms relaxed, at 0 K", "program": "dft", "known_error": "In our tests of r²SCAN on three strongly magnetic metals, the net moment's fall with pressure was within 12% of the measured one in two of them, but three times too small in YFe₂, and in 29 crystals whose d ln m/d ln V was 1 or more, another meta-GGA found no magnetic order in half, and typically differed by a factor of two in the rest."}, "notes": ["r²SCAN can give V, Cr or Mn moments that are too large, or that the real metal lacks, and may then make it far too soft. In one test, on ten metals in which a third or more of the atoms were of those elements and had at least 1 μB, three bulk moduli were 24 to 43% below the measured ones, and the rest within 18%.", "The remaining notes are on the crystal's structure and ground state.", "A non-collinear magnetic order, of which none was calculated, may be lower.", "r²SCAN can give a metal moments that are too large, or that the real one lacks, and can choose the wrong order."], "structure": {"cell": {"a": 4.949, "b": 4.974, "c": 8.045, "alpha": 90.74, "beta": 90.03, "gamma": 119.49}, "sites": [["Nb", "1a", 0, 0, 0], ["Nb", "1a", 0.0174, 0.0271, 0.3755], ["Nb", "1a", 0.6597, 0.3172, 0.8614], ["Mo", "1a", 0.6691, 0.3275, 0.5036], ["Mn", "1a", 0.0053, 0.5055, 0.1872], ["Mn", "1a", 0.1731, 0.8346, 0.68], ["Mn", "1a", 0.1818, 0.3468, 0.6904], ["Mn", "1a", 0.3476, 0.6736, 0.945], ["Mn", "1a", 0.3542, 0.679, 0.431], ["Mn", "1a", 0.515, 0.0159, 0.1882], ["Mn", "1a", 0.5267, 0.4953, 0.1897], ["Mn", "1a", 0.7017, 0.8469, 0.6845]], "relaxed_in": "r²SCAN", "starting_structure": "a calculated one from the Alexandria database"}, "values": {"log_moment_slope_with_log_volume": 1.66, "hydrostatic_bulk_modulus_GPa": 118}, "ground_state": {"method": "r²SCAN", "program": "dft", "energy_above_hull_meV_per_atom": 47, "magnetic_order": "antiferromagnetic"}, "notes_on_the_results": {"notes": ["With 2% less and more volume (steps of 0.02 in ln V), and the shape and atoms relaxed, in the same magnetic order, the pressure changes by +2.43 and −2.27 GPa, which is a bulk modulus of 118 GPa. Each 1% of volume changes a by 0.33%, b by 0.34% and c by 0.31%, and the angles too.", "The integral of the spin density's size, which is 2.17 μB per atom, changes by −3.44% when squeezed and by +3.22% when stretched, so d ln m/d ln V is 1.66.", "The remaining notes are on the crystal's structure and ground state.", "The crystal's relaxation began in space group P3m1 with 12 atoms in the primitive cell, and didn't keep that symmetry."]}, "run_times": {"this_property": ["r²SCAN relaxation in a fixed cell, 9 runs (24 atoms, 300 k-points, spin-polarised): from 5.7 min (3 steps) to 12 min (5 steps) on 16 vCPUs, summing to 76 min."]}}